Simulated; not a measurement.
{"series": "Al(EtCp)* → Al* + (EtCp)* (EtCp is ethylcyclopentadienyl, C7H9), on the clean faces of conductors", "what_changes": "the face", "about": "These values are gathered from the members' own records, and the series may have further members that aren't given here. A pair of members is compared in the methods that have both. The methods disagree on it if two put it in opposite orders, each by more than any stated margin, and it's otherwise too close to tell if one is within that margin. Signs are counted likewise. A percentage is null where the mean size is within the margin. Agreement between methods doesn't show that they're right.", "quantities": [{"quantity": "the reaction's energy, in eV", "methods_and_checks": ["Plane-wave PAW DFT. rev-vdW-DF2 made the structures and vibrations, from starts that learned potentials proposed, and r²SCAN+rVV10, optB88-vdW and RPBE are single points on those structures. optB88-vdW is close kin to rev-vdW-DF2, so their agreement shows little, and RPBE has no dispersion, so it binds large fragments too weakly. A star marks what is adsorbed. Each fragment is alone in its cell on a clean face, where a film that grows is crowded and rough. Energies are electronic, with no zero-point energy unless they say so. Against 9 binding energies of H, O and small molecules on Ru, Rh and Ir, derived from measurements, the mean absolute error was 0.33 eV (29% of the mean size) in rev-vdW-DF2, 0.49 (43%) in r²SCAN+rVV10, 0.33 (29%) in optB88-vdW and 0.29 (25%) in RPBE. In rev-vdW-DF2, all of them were too strong. RPBE's error is mostly that of NH₃ and two alkanes, which it binds too weakly or not at all. In rev-vdW-DF2, 7 differences between them of over 0.2 eV (0.61 on average) were 25% off, and 100% had the right sign. So rev-vdW-DF2 missed our pass mark (0.2 eV and 25%, with differences under 50% off and 85% right in sign). Trends between faces are barely tested. No measured case had a halogen, a precursor or a large ligand, or was on Mo or a compound. In all 26 whole reactions that were checked against tabulated enthalpies (of metal halides, carbonyls and RuO₄), all four methods put the way from the gaseous precursor to the film too far uphill, by a mean 1.6 to 1.9 eV a molecule (47% to 57% of the mean size). Their spread doesn't show this error, and how it's shared among the steps is unknown."], "members": [{"member": "CoAl(110)", "rev-vdW-DF2": 0.39, "r²SCAN+rVV10": 0.45, "optB88-vdW": 0.52, "RPBE": 1.09}, {"member": "IrAl(110)", "rev-vdW-DF2": 0.46, "r²SCAN+rVV10": 0.56, "RPBE": 1.16}, {"member": "NiAl(100)", "note": "Al(EtCp)* has a ring that lies on the slab, and holds its Al by only one carbon, so it's well on the way to splitting.", "rev-vdW-DF2": -1.07, "r²SCAN+rVV10": -1.24, "optB88-vdW": -1.06, "RPBE": -1.26}, {"member": "NiAl(110)", "rev-vdW-DF2": 1.31, "r²SCAN+rVV10": 1.43, "optB88-vdW": 1.43, "RPBE": 1.98}, {"member": "Ni₂Al₃(10-11)", "rev-vdW-DF2": -0.77, "r²SCAN+rVV10": -0.74, "optB88-vdW": -0.81, "RPBE": -0.24}, {"member": "RuAl(100)", "rev-vdW-DF2": -0.33, "r²SCAN+rVV10": 0.05, "optB88-vdW": -0.35, "RPBE": -0.23}, {"member": "RuAl(110)", "rev-vdW-DF2": -0.32, "r²SCAN+rVV10": -0.3, "optB88-vdW": -0.12, "RPBE": 0.41}]}, {"quantity": "the barrier, as the rise from the reactants to the highest of them, the top and the products, in eV", "methods_and_checks": ["Plane-wave PAW DFT. rev-vdW-DF2 made the structures and vibrations, from starts that learned potentials proposed, and r²SCAN+rVV10, optB88-vdW and RPBE are single points on those structures. optB88-vdW is close kin to rev-vdW-DF2, so their agreement shows little, and RPBE has no dispersion, so it binds large fragments too weakly. A star marks what is adsorbed. Each fragment is alone in its cell on a clean face, where a film that grows is crowded and rough. Energies are electronic, with no zero-point energy unless they say so. Against 15 barriers of small molecules on Ru, Rh, Ir and NiAl, derived from measurements (three are those of functionals that match molecular beams, one of them RPBE), the mean absolute error was 0.41 eV (46% of the mean size) in rev-vdW-DF2, 0.50 (55%) in r²SCAN+rVV10, 0.35 (39%) in optB88-vdW and 0.16 (18%) in RPBE. On average rev-vdW-DF2 put the 7 from the gas 0.56 eV (77%) too low, the 5 splittings on the surface 0.29 eV (31%) too low and the 3 recombinations 0.28 eV (22%) too high. In rev-vdW-DF2, 29 differences between them of over 0.2 eV (0.87 on average) were 58% off, and 86% had the right sign. So rev-vdW-DF2 missed our pass mark (0.2 eV and 25%, with differences under 50% off and 85% right in sign). RPBE met it. Trends between faces are barely tested. No measured case had a halogen, a precursor or a large ligand, or was on Mo or a silicide. In all 26 whole reactions that were checked against tabulated enthalpies (of metal halides, carbonyls and RuO₄), all four methods put the way from the gaseous precursor to the film too far uphill, by a mean 1.6 to 1.9 eV a molecule (47% to 57% of the mean size). Their spread doesn't show this error, and how it's shared among the steps is unknown."], "members": [{"member": "CoAl(110)", "rev-vdW-DF2": 0.97, "r²SCAN+rVV10": 1.08, "optB88-vdW": 1.04, "RPBE": 1.6}, {"member": "IrAl(110)", "note": "On a rigid slab the saddle has no imaginary mode, so its lowest one is left out of the rates.", "rev-vdW-DF2": 1.18, "r²SCAN+rVV10": 1.34, "optB88-vdW": 1.25, "RPBE": 1.77}, {"member": "NiAl(100)", "note": "Al(EtCp)* has a ring that lies on the slab, and holds its Al by only one carbon, so it's well on the way to splitting. ", "rev-vdW-DF2": 0.51, "r²SCAN+rVV10": 0.45, "optB88-vdW": 0.52, "RPBE": 0.02}, {"member": "NiAl(110)", "rev-vdW-DF2": 1.77, "r²SCAN+rVV10": 2.1, "optB88-vdW": 1.75, "RPBE": 2.36}, {"member": "Ni₂Al₃(10-11)", "r²SCAN+rVV10": 0.83, "optB88-vdW": 0.54, "RPBE": 1.2}, {"member": "RuAl(100)", "rev-vdW-DF2": 0.27, "r²SCAN+rVV10": 0.87, "optB88-vdW": 0.23, "RPBE": 0.7}, {"member": "RuAl(110)", "rev-vdW-DF2": 0.54, "r²SCAN+rVV10": 0.73, "optB88-vdW": 0.58, "RPBE": 1.03}]}]}